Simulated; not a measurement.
{"formula": "Hf2VNi9", "space_group": "P4/mmm", "property": "magnetic ground state among collinear orders", "method": {"name": "r²SCAN", "program": "dft", "known_error": "On metals of V to Ni other than oxides and halides in our tests, it told rightly whether a magnet has a net moment or is an antiferromagnet in 82 of 96, made strong magnets' net moments 14% too large on average, and gave moments to 13 of 22 that have no magnetic order. Its competing phases and elements may have used any of our builds. Put on one zero, their energies agreed within 0.13 meV per atom in nine of ten, but about one magnetic run in fifty ended in another state."}, "notes": ["The moments are spins alone, and a site's is that within a sphere whose radius is about 0.4 of its atom's shortest bond.", "A label such as Ni1 counts that element's sites, in the structure's order.", "The values with spin–orbit coupling rest on a further run, with no atom moved and the spins started along c. All the others leave it out.", "The polarisation is averaged over about 0.1 eV.", "Moments that are too large can reverse the polarisation's sign, as they do in iron.", "In our tests r²SCAN made most magnetic metals' net moments too large, a few by over half. A weak moment can be several times too large, and even a large one may not be real."], "caution": "Some of these results are doubtful; see the notes after them.", "structure": {"cell": {"a": 3.648, "c": 10.895}, "sites": [["Hf", "2g", 0, 0, 0.3281], ["V", "1a", 0, 0, 0], ["Ni", "1c", 0.5, 0.5, 0], ["Ni", "2e", 0, 0.5, 0.5], ["Ni", "2h", 0.5, 0.5, 0.3288], ["Ni", "4i", 0, 0.5, 0.1567]], "relaxed_in": "r²SCAN", "starting_structure": "a calculated one from the Alexandria database"}, "values": {"magnetic_order": "ferromagnetic", "kind_of_order_is_decided_in_this_method": false, "net_moment_μB_per_formula_unit": 1.27, "magnetisation_T": 0.1, "site_moments_μB": {"V": 1.12, "Ni1": -0.16, "Ni4": 0.06}, "spin_polarisation_at_fermi_level_percent": 87, "with_spin_orbit": {"sizes_of_spin_moments_μB": {"V": 1.13, "Ni": {"from": 0.0, "to": 0.15}}, "net_spin_moment_μB_per_formula_unit": 1.29}, "without_it_on_the_same_k_points": {"sizes_of_spin_moments_μB": {"V": 1.12, "Ni": {"from": 0.0, "to": 0.16}}, "net_spin_moment_μB_per_formula_unit": 1.28}, "list_of_orders": [{"order": "parallel spins", "energy_meV_per_magnetic_atom": 0}, {"order": "spins opposed in all of the V–V pairs at 3.65 Å and none at 10.90 Å", "energy_meV_per_magnetic_atom": 2.2}, {"order": "spins opposed in none of the V–V pairs at 3.65 Å and all at 10.90 Å", "energy_meV_per_magnetic_atom": 3.1}, {"order": "spins opposed in all of the V–V pairs at 3.65 Å and all at 10.90 Å", "energy_meV_per_magnetic_atom": 7.3}]}, "ground_state": {"method": "r²SCAN", "program": "dft", "energy_above_hull_meV_per_atom": 58}, "notes_on_the_results": {"notes": ["By their coarse meshes of k-points, the list's energies can be several meV off.", "The magnetic order is undecided, since the lowest states are too close to rank with confidence. One of them has opposed spins and no net moment, and the values are for another.", "This is the lowest state found from eight collinear starts. The list's distances and energies, per V, are from rougher runs with fewer k-points, on the structure relaxed from parallel spins. With the two compared states relaxed and with the full k-points, the best other state lies 3.3 meV per V higher. The list leaves out further states, from +34 up."]}}